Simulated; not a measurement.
{"formula": "La5Si3O", "space_group": "I4/mcm", "property": "shifts of the vibrations at Γ with pressure", "method": {"name": "harmonic modes at Γ, from force constants by displacements in r²SCAN, in cells with 2% less and more volume, with the shape and atoms relaxed, in the same magnetic order", "program": "The DFT code, with our own scripts for the modes and their slopes", "known_error": "In our only test on a metal, Sb, the slope was nearly twice the measured one, while in 14 insulators without moments, half of 62 measured slopes, all under 10 cm⁻¹ per GPa, were met within 0.4."}, "notes": ["A Grüneisen parameter is −d ln ν/d ln V, and a slope is that times the frequency over the bulk modulus, both at zero pressure and 0 K.", "A line whose frequency is imaginary or zero is given no shift.", "Under 50 cm⁻¹ neither a Grüneisen parameter nor a slope counts as a value, since a small error in the forces can change them much.", "In our tests, two codes' Grüneisen parameters differed by up to 0.15 for lines above 170 cm⁻¹, and mostly by up to 0.4 for those from 90 to 150, and none under 90 was compared. For a line near 90 cm⁻¹ that pressure softens fast, they were −5.9 and −4.4.", "A negative frequency is an imaginary one.", "The k-points can move a metal's low modes far: in our tests a denser mesh raised one by half in one metal, and made a large imaginary one real in another."], "caution": "Some of these results are doubtful; see the notes after them.", "values": {"highest_mode_slope_cm-1_per_GPa": null, "highest_mode_gruneisen_parameter": null, "least_gruneisen_parameter_of_modes_from_50_cm-1": null, "modes": [{"frequency_cm-1": -46, "symmetry": "A1u", "allowed_in": "neither Raman nor infrared", "gruneisen_parameter": null, "slope_cm-1_per_GPa": null, "kinetic_energy_and_motion": "La 100%"}, {"frequency_cm-1": 38, "symmetry": "A2u", "allowed_in": "infrared", "gruneisen_parameter": null, "slope_cm-1_per_GPa": null, "kinetic_energy_and_motion": "La 96%"}, {"frequency_cm-1": 66, "symmetry": "B2g", "allowed_in": "Raman", "gruneisen_parameter": null, "slope_cm-1_per_GPa": null, "kinetic_energy_and_motion": "La 95%; shifts La₄O groups"}, {"frequency_cm-1": 68, "symmetry": "Eg", "allowed_in": "Raman", "gruneisen_parameter": null, "slope_cm-1_per_GPa": null, "kinetic_energy_and_motion": "La 95%; shifts La₄O groups"}, {"frequency_cm-1": 70, "symmetry": "A2g", "allowed_in": "neither Raman nor infrared", "gruneisen_parameter": null, "slope_cm-1_per_GPa": null, "kinetic_energy_and_motion": "La 97%; turns La₄O groups"}, {"frequency_cm-1": 77, "symmetry": "Eu", "allowed_in": "infrared", "gruneisen_parameter": null, "slope_cm-1_per_GPa": null, "kinetic_energy_and_motion": "La 97%"}, {"frequency_cm-1": 78, "symmetry": "B2u", "allowed_in": "neither Raman nor infrared", "gruneisen_parameter": null, "slope_cm-1_per_GPa": null, "kinetic_energy_and_motion": "La 100%; turns La₄O groups"}, {"frequency_cm-1": 79, "symmetry": "Eu", "allowed_in": "infrared", "gruneisen_parameter": null, "slope_cm-1_per_GPa": null, "kinetic_energy_and_motion": "La 98%; turns La₄O groups"}, {"frequency_cm-1": 82, "symmetry": "B1g", "allowed_in": "Raman", "gruneisen_parameter": null, "slope_cm-1_per_GPa": null, "kinetic_energy_and_motion": "La 100%; bends La₄O groups"}, {"frequency_cm-1": 85, "symmetry": "Eu", "allowed_in": "infrared", "gruneisen_parameter": null, "slope_cm-1_per_GPa": null, "kinetic_energy_and_motion": "La 94%"}, {"frequency_cm-1": 86, "symmetry": "Eg", "allowed_in": "Raman", "gruneisen_parameter": null, "slope_cm-1_per_GPa": null, "kinetic_energy_and_motion": "La 99%"}, {"frequency_cm-1": 93, "symmetry": "B1u", "allowed_in": "neither Raman nor infrared", "gruneisen_parameter": null, "slope_cm-1_per_GPa": null, "kinetic_energy_and_motion": "La 95%; bends La₄O groups"}, {"frequency_cm-1": 107, "symmetry": "A2u", "allowed_in": "infrared", "gruneisen_parameter": null, "slope_cm-1_per_GPa": null, "kinetic_energy_and_motion": "La 98%; bends La₄O groups"}, {"frequency_cm-1": 110, "symmetry": "Eg", "allowed_in": "Raman", "gruneisen_parameter": null, "slope_cm-1_per_GPa": null, "kinetic_energy_and_motion": "La 99%"}, {"frequency_cm-1": 111, "symmetry": "A1g", "allowed_in": "Raman", "gruneisen_parameter": null, "slope_cm-1_per_GPa": null, "kinetic_energy_and_motion": "La 77%, Si 23%; bends La₄O groups"}, {"frequency_cm-1": 116, "symmetry": "A1u", "allowed_in": "neither Raman nor infrared", "gruneisen_parameter": null, "slope_cm-1_per_GPa": null, "kinetic_energy_and_motion": "La 100%; bends La₄O groups"}, {"frequency_cm-1": 120, "symmetry": "Eu", "allowed_in": "infrared", "gruneisen_parameter": null, "slope_cm-1_per_GPa": null, "kinetic_energy_and_motion": "La 99%; bends La₄O groups"}, {"frequency_cm-1": 123, "symmetry": "B2g", "allowed_in": "Raman", "gruneisen_parameter": null, "slope_cm-1_per_GPa": null, "kinetic_energy_and_motion": "La 93%; bends La₄O groups"}, {"frequency_cm-1": 147, "symmetry": "A2g", "allowed_in": "neither Raman nor infrared", "gruneisen_parameter": null, "slope_cm-1_per_GPa": null, "kinetic_energy_and_motion": "Si 98%; stretches La–Si"}, {"frequency_cm-1": 148, "symmetry": "A2u", "allowed_in": "infrared", "gruneisen_parameter": null, "slope_cm-1_per_GPa": null, "kinetic_energy_and_motion": "Si 93%; stretches La–Si"}, {"frequency_cm-1": 153, "symmetry": "A1g", "allowed_in": "Raman", "gruneisen_parameter": null, "slope_cm-1_per_GPa": null, "kinetic_energy_and_motion": "La 97%; stretches La–O symmetrically"}, {"frequency_cm-1": 167, "symmetry": "Eu", "allowed_in": "infrared", "gruneisen_parameter": null, "slope_cm-1_per_GPa": null, "kinetic_energy_and_motion": "Si 86%; stretches La–Si"}, {"frequency_cm-1": 169, "symmetry": "B1u", "allowed_in": "neither Raman nor infrared", "gruneisen_parameter": null, "slope_cm-1_per_GPa": null, "kinetic_energy_and_motion": "La 100%; stretches La–O symmetrically"}, {"frequency_cm-1": 176, "symmetry": "A1g", "allowed_in": "Raman", "gruneisen_parameter": null, "slope_cm-1_per_GPa": null, "kinetic_energy_and_motion": "Si 75%, La 25%; stretches La–Si"}, {"frequency_cm-1": 180, "symmetry": "Eu", "allowed_in": "infrared", "gruneisen_parameter": null, "slope_cm-1_per_GPa": null, "kinetic_energy_and_motion": "Si 96%; stretches La–Si"}, {"frequency_cm-1": 184, "symmetry": "Eg", "allowed_in": "Raman", "gruneisen_parameter": null, "slope_cm-1_per_GPa": null, "kinetic_energy_and_motion": "Si 91%; stretches La–Si"}, {"frequency_cm-1": 206, "symmetry": "B2g", "allowed_in": "Raman", "gruneisen_parameter": null, "slope_cm-1_per_GPa": null, "kinetic_energy_and_motion": "Si 88%; stretches La–Si"}, {"frequency_cm-1": 218, "symmetry": "B1u", "allowed_in": "neither Raman nor infrared", "gruneisen_parameter": null, "slope_cm-1_per_GPa": null, "kinetic_energy_and_motion": "Si 95%; stretches La–Si"}, {"frequency_cm-1": 220, "symmetry": "Eu", "allowed_in": "infrared", "gruneisen_parameter": null, "slope_cm-1_per_GPa": null, "kinetic_energy_and_motion": "Si 89%; stretches La–Si"}, {"frequency_cm-1": 224, "symmetry": "A2u", "allowed_in": "infrared", "gruneisen_parameter": null, "slope_cm-1_per_GPa": null, "kinetic_energy_and_motion": "Si 80%; stretches La–Si"}, {"frequency_cm-1": 227, "symmetry": "B1g", "allowed_in": "Raman", "gruneisen_parameter": null, "slope_cm-1_per_GPa": null, "kinetic_energy_and_motion": "Si 100%; stretches La–Si"}, {"frequency_cm-1": 230, "symmetry": "Eg", "allowed_in": "Raman", "gruneisen_parameter": null, "slope_cm-1_per_GPa": null, "kinetic_energy_and_motion": "Si 88%; stretches La–Si"}, {"frequency_cm-1": 235, "symmetry": "A2g", "allowed_in": "neither Raman nor infrared", "gruneisen_parameter": null, "slope_cm-1_per_GPa": null, "kinetic_energy_and_motion": "Si 99%; stretches La–Si"}, {"frequency_cm-1": 280, "symmetry": "Eg", "allowed_in": "Raman", "gruneisen_parameter": null, "slope_cm-1_per_GPa": null, "kinetic_energy_and_motion": "O 78%, Si 19%; stretches La–O antisymmetrically"}, {"frequency_cm-1": 286, "symmetry": "Eu", "allowed_in": "infrared", "gruneisen_parameter": null, "slope_cm-1_per_GPa": null, "kinetic_energy_and_motion": "O 89%; stretches La–O antisymmetrically"}, {"frequency_cm-1": 337, "symmetry": "B2g", "allowed_in": "Raman", "gruneisen_parameter": null, "slope_cm-1_per_GPa": null, "kinetic_energy_and_motion": "O 96%; stretches La–O antisymmetrically"}, {"frequency_cm-1": 345, "symmetry": "A2u", "allowed_in": "infrared", "gruneisen_parameter": null, "slope_cm-1_per_GPa": null, "kinetic_energy_and_motion": "O 87%; stretches La–O antisymmetrically"}], "bulk_modulus_GPa": 56, "percent_change_of_axes_for_1_percent_of_volume": {"a": 0.35, "c": 0.29}}, "structure": {"cell": {"a": 8.116, "c": 14.296}, "sites": [["La", "4c", 0, 0, 0], ["La", "16l", 0.1638, 0.6638, 0.1478], ["Si", "4a", 0, 0, 0.25], ["Si", "8h", 0.3824, 0.8824, 0], ["O", "4b", 0, 0.5, 0.25]], "relaxed_in": "r²SCAN", "starting_structure": "a calculated one from the Alexandria database"}, "ground_state": {"method": "r²SCAN", "program": "dft", "energy_above_hull_meV_per_atom": 18, "magnetic_order": "ferromagnetic"}, "notes_on_the_results": {"notes": ["If it's really a metal, free electrons largely hide the infrared lines.", "An imaginary frequency means that in r²SCAN the crystal would distort along that vibration. Moving the atoms along the vibration at 46i cm⁻¹ would lower the space group to I422.", "No shift counts as a value, since the structure is unstable as calculated.", "Its harmonic spectrum, by frozen waves, has a mode of 48i cm⁻¹ at Γ, so the crystal may distort at 0 K, and all of this is for the undistorted structure. r²SCAN can invent an imaginary mode in a magnetic metal: in our test it gave a stable ferromagnet (hcp Co) a large one, in two programs.", "The remaining notes are on the crystal's structure and ground state.", "DFT often gives a metal weak moments that the real one lacks, so this one's may not be real."]}, "run_times": {"this_property": ["r²SCAN relaxation in a fixed cell, 7 runs (18 atoms, 200 k-points, spin-polarised): from 37 s (1 step) to 1.8 min (4 steps) on 16 vCPUs (AMD EPYC), summing to 8.3 min.", "r²SCAN finite-difference Γ-point phonons with their ground state, 3 runs (18 atoms, 200 k-points, spin-polarised): 13 to 31 min each on 16 vCPUs, summing to 60 min.", "Together these used 18 vCPU-hours."]}}